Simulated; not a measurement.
{"formula": "NaLiY2F8", "space_group": "Cmcm", "property": "electronic permittivity and Born charges", "method": {"name": "HSE06 perturbation theory, with the ions held, on the structure from r²SCAN", "program": "dft", "known_error": "In our tests of HSE06 on 19 crystals without moments, the electronic permittivity was typically 2% from the measured one, and at worst 35% too low."}, "notes": ["The indices and the reflectance, at normal incidence, hold well below the gap and above the vibrations, and the polarisability is by Clausius and Mossotti's relation. A single permittivity is a mean over directions, and the single index and the reflectance follow from the mean electronic permittivity. The principal indices are listed lowest first, and the birefringence is their spread.", "Tensors have x along a and y in the plane of a and b, and a Born tensor is that of the atom at its site's listed position, with a row for each direction of the field. An element's sites are numbered in the structure's order.", "The structure's stability wasn't tested in HSE06.", "The remaining notes are on the crystal's structure and ground state.", "The gap of a halide in r²SCAN is typically 25 to 35% too narrow, by our tests."], "values": {"electronic_permittivity": 2.14, "refractive_index": 1.46, "principal_refractive_indices": [1.461, 1.462, 1.465], "birefringence": 0.003, "reflectance_below_the_gap": 0.035, "electronic_polarisability_Å3_per_formula_unit": 9.97, "electronic_permittivity_tensor": [[2.15, 0, 0], [0, 2.14, 0], [0, 0, 2.14]], "born_charges_e": [{"site": "Na", "mean": 1.09, "tensor": [[1.18, 0, 0], [0, 1.06, 0], [0, 0, 1.03]]}, {"site": "Li", "mean": 1.11, "tensor": [[1.12, 0, 0], [0, 1.17, -0.11], [0, -0.09, 1.05]]}, {"site": "Y", "mean": 3.58, "tensor": [[3.55, 0.03, 0], [0.08, 3.6, 0], [0, 0, 3.6]]}, {"site": "F1", "mean": -1.17, "tensor": [[-1.77, 0, 0], [0, -1.04, 0], [0, 0, -0.7]]}, {"site": "F2", "mean": -1.13, "tensor": [[-1.36, 0, 0], [0, -1.06, 0], [0, 0, -0.97]]}, {"site": "F3", "mean": -1.22, "tensor": [[-0.9, 0.37, 0], [0.41, -2.01, 0], [0, 0, -0.76]]}, {"site": "F4", "mean": -1.16, "tensor": [[-1.12, -0.11, -0.14], [-0.1, -0.83, 0.03], [-0.15, 0.07, -1.52]]}]}, "structure": {"cell": {"a": 10.447, "b": 8.275, "c": 7.017}, "sites": [["Na", "4c", 0, 0.3388, 0.25], ["Li", "4a", 0, 0, 0], ["Y", "8g", 0.1864, 0.7358, 0.25], ["F", "4c", 0, 0.6067, 0.25], ["F", "4c", 0, 0.913, 0.25], ["F", "8g", 0.2175, 0.4712, 0.25], ["F", "16h", 0.1371, 0.1996, 0.0514]], "relaxed_in": "r²SCAN", "starting_structure": "a measured one from the Crystallography Open Database"}, "ground_state": {"method": "r²SCAN", "program": "dft", "energy_above_hull_meV_per_atom": 15, "magnetic_order": "none"}, "run_times": {"this_property": ["HSE06 single point (24 atoms, 8 k-points): 11 s on 16 vCPUs (AMD EPYC).", "HSE06 DFPT permittivity and Born charges with their ground state (24 atoms, 8 k-points, further k-points of its own for the field's response): 56 s on 16 vCPUs (AMD EPYC).", "Together these used 18 vCPU-minutes."]}}